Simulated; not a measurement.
{"formula": "Na2ZnP2O7", "space_group": "P4_2/mnm", "property": "Bader charges", "method": {"name": "r²SCAN, with Bader's analysis of the density", "program": "our DFT code", "known_error": "In our tests on over 100 crystals, our DFT code's and VASP's mean charges of an element differed by 0.01 e in the median, and by about 0.3 e at most, in perchlorates, where our DFT code's match a calculation with all the electrons."}, "notes": ["Sites are numbered by element in the order of the structure's list, and are given only where an element's atoms differ by 0.05 e or more.", "A Bader charge is not an oxidation state: in a salt it's usually smaller, and in an alloy it also counts how the atoms share the space.", "Our own script averages the atoms' charges, and gives any maximum of the density on a bond between two like atoms of a non-metal or metalloid to those atoms.", "The remaining notes are on the crystal's structure and ground state.", "A real form can lie above another if it is made at high pressure or temperature. DFT can also misrank two forms, as r²SCAN puts rutile above anatase, and hcp Co above bcc.", "The gap in r²SCAN is typically 20 to 30% too narrow, by our tests."], "caution": "The crystal's structure or ground state is in some doubt; see the notes after the results.", "structure": {"cell": {"a": 7.717, "c": 10.242}, "sites": [["Na", "4f", 0.1442, 0.1442, 0], ["Na", "4g", 0.3066, 0.6934, 0], ["Zn", "4d", 0, 0.5, 0.25], ["P", "8j", 0.3612, 0.3612, 0.2096], ["O", "4e", 0, 0, 0.3476], ["O", "8j", 0.3633, 0.3633, 0.3561], ["O", "16k", 0.0808, 0.692, 0.3547]], "relaxed_in": "r²SCAN", "starting_structure": "a calculated one from the Materials Project"}, "values": {"mean_charges_e": {"Na": 0.91, "Zn": 1.4, "P": 3.86, "O": -1.56}, "charges_of_unlike_sites_e": {"O1": -1.63, "O2": -1.59, "O3": -1.54}, "mean_basin_volumes_Å3": {"Na": 9.2, "Zn": 10.2, "P": 2.9, "O": 16.7}}, "ground_state": {"method": "r²SCAN", "program": "our DFT code", "energy_above_hull_meV_per_atom": 9, "magnetic_order": "none"}, "notes_on_the_results": {"notes": ["The remaining notes are on the crystal's structure and ground state.", "The crystal lies 9 meV per atom above another structure of this formula, one from the Materials Project in space group P2_1/c."]}, "run_times": {"this_property": ["Our DFT code, r²SCAN single point with Bader charges (48 atoms, 64 k-points): 22 s on 16 vCPUs (AMD EPYC)."]}}